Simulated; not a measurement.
{"material": "amorphous SiO₂/largely crystalline HfO₂ with an oxide layer of 75% Ca and 25% W", "family": "dipole layers between amorphous silica and largely crystalline hafnia", "design": {"dopant": "W", "codopant": "Ca", "share": 75}, "added_cations_1e14_per_cm2": {"Ca": 5.44, "W": 1.81}, "method": "Learned potentials made this structure. NEP89 quenched the two films, and PET-MAD relaxed them, and then, with every mass set to 25 u, melted the middle of the stack at 5000 K, held it at 3200 K for 4.5 ps, cooled it to 1400 K in 9 ps and then to 100 K, and relaxed it. r²SCAN at 500 eV (PAW, Γ point, dipole correction) then relaxed it for up to 12 steps, towards 0.12 eV/Å. Atoms tagged 0 stayed where the potentials put them, and those tagged 2 moved as one body. The undoped stacks' and crystalline oxides' values were calculated beforehand in the DFT code, with the same PAW files. A threshold shift is the vacuum step of a blank, which is the same stack with a layer of HfO₂, less this stack's.", "check_against_measurements": "This method missed its check: for six elements, differences between mean shifts were 0.32 V off, where 0.25 was allowed and predicting no change gives 0.44. That supports a large change's direction, and not its size. The other quantities are unchecked. No measured shift was compared for Ca. No measured shift was compared for W.", "limits": "There is no silicon channel, gate metal or fixed charge, and the layer was put at the interface by hand. The potentials have no explicit long-range electrostatics. PET-MAD's energies favour large dipoles more than r²SCAN's do, so it probably exaggerates differences between layers. The slab's free faces can set its gap. The melt's height is fixed by an assumed volume for each oxide, which the added thickness mostly repeats.", "note": "This is one small glass. Its step scatters from glass to glass by 0.6 to 1.2 V, depending on the layer, so only the mean of many is a prediction. A state's shares are as the DFT code divides it among the atoms, and another division would give other shares.", "zero_of_the_shifts": "The blank only adds HfO₂ to HfO₂, which should shift nothing, yet its vacuum step lies 0.26 ± 0.05 V from that of the stack with no layer, for an unknown cause. So the zero of these shifts is unsure by about that much, and those from the blank were mostly more negative than the measured ones.", "threshold_shift_of_all_cells_V": {"mean": -0.67, "standard_error": 0.084, "cells": 128, "mean_from_the_stack_with_no_layer": -0.406}, "r2SCAN": {"vacuum_step_hafnia_less_silica_eV": -0.986, "slab_gap_eV": 2.76, "highest_filled_state_shares": {"O": 0.94, "Si": 0.0, "Hf": 0.06, "Ca": 0.0, "W": 0.0}, "lowest_empty_state_shares": {"O": 0.41, "Si": 0.0, "Hf": 0.07, "Ca": 0.01, "W": 0.51}, "threshold_shift_V": -0.105, "largest_force_left_eV_per_angstrom": 0.108, "dopants": {"Ca": {"effective_coordination_number": 4.73, "oxygen_bond_angstrom": 2.335, "share_of_its_oxygens_on_Si": 0.54, "share_of_its_oxygens_on_Hf": 0.54}, "W": {"effective_coordination_number": 5.29, "oxygen_bond_angstrom": 1.879, "share_of_its_oxygens_on_Si": 0.18, "share_of_its_oxygens_on_Hf": 0.82}}, "Si_O_Si_bridges": 41, "oxygens_on_one_Si": 14, "O_O_bonds": 0}, "structure_from_the_learned_potentials": {"cell_angstrom": [10.5, 10.5, 29.0], "elements": "O O O Si O O Si Si O O O O O O Si O O Si Si O O O Si O O Si Si Si Si O O O Si Si O O O O O O O O O Si O Si O O O O O O Si Si Si O Si O Si O Si O O Si O Si Si O O O O O O O Hf Hf O O O Hf O O O Hf O Hf Hf O O O O Hf O Hf O O Hf O Hf O Hf O O Hf O Hf O O O O O O Hf O O O O Hf Hf Hf O O O O O Hf O Hf O O O Hf Hf Hf O O Hf O Hf O O O O O Ca Ca O O O O Ca O O O W O O O Ca Ca O W Ca O", "tags": "01010100010011000111100111110000001010000111001100110011100000001111001121211112211112222111111121111222212212222111221122211112121121122122112111111111111111111111", "positions_angstrom": [[1.491, 1.993, 8.796], [2.282, 3.853, 10.369], [9.067, 2.102, 5.291], [5.942, 0.405, 14.096], [9.126, 8.83, 7.448], [8.423, 7.135, 11.693], [10.117, 4.784, 8.172], [3.852, 3.66, 6.46], [1.049, 8.034, 7.515], [4.974, 8.086, 10.485], [8.272, 7.332, 5.448], [5.706, 0.946, 8.018], [7.227, 2.312, 9.477], [0.265, 10.152, 9.043], [5.2, 6.271, 7.074], [8.322, 10.027, 5.253], [3.523, 3.583, 8.02], [0.575, 1.081, 9.796], [0.894, 4.389, 10.951], [0.143, 3.605, 12.131], [9.078, 9.724, 11.667], [2.605, 4.09, 5.547], [10.39, 8.672, 8.451], [1.203, 0.856, 11.277], [6.328, 6.17, 13.079], [8.328, 2.706, 10.583], [7.708, 0.076, 11.562], [5.962, 5.919, 14.604], [1.323, 4.971, 5.922], [8.034, 4.657, 5.644], [4.728, 7.453, 6.068], [4.507, 6.543, 8.522], [7.152, 0.854, 8.769], [3.943, 8.838, 6.364], [2.457, 7.703, 10.044], [4.949, 4.838, 6.37], [10.3, 4.754, 9.756], [9.481, 3.463, 7.468], [6.614, 1.457, 5.572], [8.233, 0.871, 7.55], [0.058, 4.29, 5.182], [7.214, 10.306, 10.024], [4.658, 0.459, 17.935], [3.919, 7.908, 9.268], [1.112, 4.947, 7.55], [1.286, 8.006, 5.902], [9.704, 1.99, 10.02], [3.885, 1.84, 10.088], [4.82, 10.1, 5.937], [6.773, 6.34, 7.335], [7.969, 4.189, 11.046], [9.89, 7.828, 9.717], [9.26, 3.594, 5.851], [5.319, 1.043, 6.427], [2.887, 2.755, 9.282], [2.653, 7.693, 12.819], [4.759, 3.013, 14.627], [9.29, 6.03, 7.533], [9.034, 8.709, 5.824], [0.013, 8.662, 5.174], [8.076, 6.075, 6.451], [2.578, 8.879, 5.514], [1.52, 6.485, 5.425], [8.101, 0.973, 5.927], [6.735, 10.163, 12.796], [1.832, 7.329, 11.476], [9.491, 8.198, 11.242], [0.458, 8.152, 11.996], [3.565, 8.89, 7.943], [4.25, 2.17, 6.031], [4.474, 10.39, 13.768], [8.098, 1.631, 11.883], [6.874, 5.345, 23.119], [10.091, 3.445, 19.022], [4.162, 5.582, 23.219], [3.069, 10.206, 19.1], [8.451, 3.615, 17.101], [6.774, 10.386, 19.587], [2.53, 6.078, 17.736], [4.278, 1.68, 23.259], [8.186, 0.231, 23.261], [4.838, 7.012, 15.012], [2.106, 4.046, 19.814], [9.262, 5.476, 19.602], [10.388, 7.238, 19.958], [6.943, 7.273, 22.433], [1.38, 3.538, 21.65], [5.24, 7.295, 23.652], [10.46, 3.463, 23.238], [1.208, 10.214, 19.729], [6.536, 2.086, 17.72], [7.783, 2.419, 15.623], [6.714, 0.197, 15.513], [10.282, 0.058, 16.401], [8.376, 1.392, 20.789], [2.804, 8.63, 17.988], [9.536, 9.053, 23.054], [3.49, 9.846, 20.997], [3.611, 5.266, 19.323], [4.547, 2.313, 16.09], [1.068, 7.402, 18.376], [8.002, 8.031, 23.826], [8.289, 6.155, 21.288], [9.152, 5.082, 22.813], [5.669, 1.929, 21.826], [1.379, 3.04, 17.999], [2.692, 2.089, 22.177], [4.872, 5.37, 21.404], [2.492, 6.741, 20.182], [2.308, 4.995, 22.656], [2.957, 10.472, 23.418], [8.461, 8.986, 21.344], [6.364, 3.851, 21.671], [3.588, 2.98, 13.614], [1.075, 1.254, 17.168], [9.288, 1.346, 15.071], [10.235, 6.742, 23.299], [4.151, 8.909, 22.888], [6.62, 10.35, 17.676], [9.735, 4.937, 16.021], [4.609, 3.63, 23.733], [5.47, 10.49, 23.379], [7.997, 3.27, 22.717], [7.173, 6.272, 15.817], [5.036, 3.48, 19.422], [3.73, 7.354, 16.719], [3.368, 3.815, 17.61], [9.363, 1.774, 22.596], [7.838, 8.579, 17.53], [0.184, 0.325, 23.206], [8.544, 3.948, 14.596], [8.325, 2.404, 18.968], [6.806, 0.09, 21.753], [0.93, 7.879, 14.189], [5.448, 8.542, 17.275], [2.855, 7.323, 23.114], [1.665, 0.193, 21.685], [2.971, 1.77, 18.89], [1.272, 6.8, 21.907], [5.777, 8.744, 21.486], [0.4, 1.813, 21.173], [10.496, 5.046, 21.232], [0.814, 8.769, 22.022], [2.137, 7.604, 15.622], [3.301, 1.381, 12.087], [9.036, 5.191, 12.789], [7.629, 3.963, 20.04], [0.809, 3.906, 16.314], [6.108, 2.094, 14.075], [1.257, 5.842, 11.596], [9.366, 9.551, 19.466], [5.545, 4.404, 15.009], [0.321, 9.673, 14.641], [10.16, 6.38, 14.58], [4.554, 2.417, 18.003], [5.113, 6.187, 17.904], [7.539, 6.348, 18.783], [10.091, 6.021, 17.739], [6.664, 6.118, 10.744], [10.302, 1.498, 12.945], [0.056, 8.904, 17.514], [6.748, 7.126, 17.421], [4.852, 8.262, 12.839], [8.703, 0.683, 17.704]]}, "structure_after_r2SCAN": {"cell_angstrom": [10.5, 10.5, 29.0], "elements": "O O O Si O O Si Si O O O O O O Si O O Si Si O O O Si O O Si Si Si Si O O O Si Si O O O O O O O O O Si O Si O O O O O O Si Si Si O Si O Si O Si O O Si O Si Si O O O O O O O Hf Hf O O O Hf O O O Hf O Hf Hf O O O O Hf O Hf O O Hf O Hf O Hf O O Hf O Hf O O O O O O Hf O O O O Hf Hf Hf O O O O O Hf O Hf O O O Hf Hf Hf O O Hf O Hf O O O O O Ca Ca O O O O Ca O O O W O O O Ca Ca O W Ca O", "tags": "01010100010011000111100111110000001010000111001100110011100000001111001121211112211112222111111121111222212212222111221122211112121121122122112111111111111111111111", "positions_angstrom": [[1.491, 1.993, 8.796], [2.325, 3.851, 10.346], [9.067, 2.102, 5.291], [5.897, 0.429, 13.955], [9.126, 8.83, 7.448], [8.356, 7.143, 11.605], [10.117, 4.784, 8.172], [3.852, 3.66, 6.46], [1.049, 8.034, 7.515], [4.944, 8.114, 10.456], [8.272, 7.332, 5.448], [5.706, 0.946, 8.018], [7.214, 2.305, 9.474], [0.269, 10.143, 9.035], [5.2, 6.271, 7.074], [8.322, 10.027, 5.253], [3.523, 3.583, 8.02], [0.57, 1.073, 9.779], [0.933, 4.365, 10.93], [0.165, 3.567, 12.082], [9.08, 9.711, 11.617], [2.605, 4.09, 5.547], [10.39, 8.672, 8.451], [1.204, 0.834, 11.247], [6.25, 6.165, 12.893], [8.335, 2.694, 10.56], [7.713, 0.062, 11.516], [5.934, 5.909, 14.423], [1.323, 4.971, 5.922], [8.034, 4.657, 5.644], [4.728, 7.453, 6.068], [4.507, 6.543, 8.522], [7.152, 0.854, 8.769], [3.943, 8.838, 6.364], [2.432, 7.669, 9.997], [4.949, 4.838, 6.37], [10.325, 4.748, 9.752], [9.481, 3.463, 7.468], [6.614, 1.457, 5.572], [8.233, 0.871, 7.55], [0.058, 4.29, 5.182], [7.218, 10.28, 9.987], [4.646, 0.493, 17.723], [3.899, 7.906, 9.25], [1.112, 4.947, 7.55], [1.286, 8.006, 5.902], [9.695, 1.97, 9.977], [3.896, 1.8, 10.037], [4.82, 10.1, 5.937], [6.773, 6.34, 7.335], [7.981, 4.186, 10.983], [9.881, 7.796, 9.676], [9.26, 3.594, 5.851], [5.319, 1.043, 6.427], [2.895, 2.735, 9.265], [2.621, 7.753, 12.758], [4.727, 3.031, 14.427], [9.29, 6.03, 7.533], [9.034, 8.709, 5.824], [0.013, 8.662, 5.174], [8.076, 6.075, 6.451], [2.578, 8.879, 5.514], [1.52, 6.485, 5.425], [8.101, 0.973, 5.927], [6.712, 10.135, 12.711], [1.814, 7.314, 11.436], [9.45, 8.184, 11.181], [0.419, 8.112, 11.918], [3.565, 8.89, 7.943], [4.25, 2.17, 6.031], [4.429, 10.395, 13.656], [8.102, 1.612, 11.847], [6.831, 5.355, 22.887], [10.087, 3.461, 18.779], [4.119, 5.592, 22.987], [3.055, 10.244, 18.883], [8.413, 3.674, 16.899], [6.716, 10.36, 19.384], [2.516, 6.089, 17.537], [4.235, 1.69, 23.026], [8.143, 0.241, 23.029], [4.776, 6.964, 14.828], [2.09, 4.077, 19.584], [9.239, 5.496, 19.379], [10.362, 7.257, 19.732], [6.9, 7.283, 22.201], [1.337, 3.548, 21.418], [5.197, 7.305, 23.42], [10.416, 3.473, 23.006], [1.189, 10.232, 19.489], [6.532, 2.111, 17.527], [7.697, 2.527, 15.426], [6.691, 0.273, 15.35], [10.237, 0.124, 16.244], [8.324, 1.402, 20.564], [2.814, 8.64, 17.827], [9.493, 9.063, 22.822], [3.468, 9.887, 20.767], [3.605, 5.293, 19.132], [4.547, 2.307, 15.876], [1.056, 7.437, 18.158], [7.959, 8.041, 23.594], [8.246, 6.165, 21.056], [9.109, 5.092, 22.581], [5.626, 1.939, 21.594], [1.383, 3.089, 17.772], [2.649, 2.099, 21.945], [4.829, 5.38, 21.172], [2.474, 6.759, 19.975], [2.265, 5.005, 22.424], [2.914, 10.482, 23.186], [8.418, 8.996, 21.112], [6.321, 3.861, 21.439], [3.538, 3.044, 13.433], [1.068, 1.299, 16.957], [9.216, 1.432, 14.969], [10.192, 6.752, 23.067], [4.108, 8.919, 22.656], [6.604, 10.359, 17.483], [9.727, 4.961, 15.83], [4.566, 3.64, 23.501], [5.427, 10.5, 23.147], [7.954, 3.28, 22.485], [7.156, 6.313, 15.575], [5.023, 3.496, 19.226], [3.703, 7.371, 16.542], [3.382, 3.844, 17.377], [9.32, 1.784, 22.363], [7.83, 8.599, 17.266], [0.141, 0.335, 22.974], [8.505, 4.011, 14.394], [8.339, 2.426, 18.765], [6.763, 0.1, 21.521], [0.879, 7.974, 14.089], [5.435, 8.56, 17.046], [2.812, 7.333, 22.882], [1.622, 0.203, 21.453], [2.952, 1.818, 18.67], [1.228, 6.81, 21.675], [5.733, 8.754, 21.253], [0.352, 1.827, 20.934], [10.455, 5.052, 20.997], [0.77, 8.779, 21.79], [2.08, 7.693, 15.513], [3.293, 1.335, 12.028], [9.098, 5.229, 12.638], [7.615, 3.979, 19.82], [0.794, 3.923, 16.07], [6.037, 2.103, 13.821], [1.284, 5.815, 11.588], [9.342, 9.532, 19.252], [5.58, 4.38, 14.832], [0.29, 9.805, 14.445], [10.14, 6.444, 14.434], [4.547, 2.443, 17.794], [5.11, 6.218, 17.721], [7.544, 6.376, 18.542], [10.104, 6.031, 17.528], [6.606, 6.073, 10.662], [10.314, 1.464, 12.932], [0.046, 8.93, 17.283], [6.731, 7.148, 17.194], [4.83, 8.264, 12.754], [8.693, 0.675, 17.575]]}, "run_times": ["melt and quench of 2 cells with the learned potential PET-MAD, 64 runs (164 atoms): 2,000 to 4,723 s each on 4 vCPUs (AMD EPYC, Intel Xeon).", "r²SCAN relaxation, 128 runs (164 atoms): 108 to 701 s each on 16 vCPUs (AMD EPYC, Intel Xeon).", "HSE06 single point, 4 runs (164 atoms): 412 to 460 s each on 16 vCPUs (AMD EPYC)."]}